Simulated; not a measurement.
{"formula": "Mg2Ag4ZnGa2", "space_group": "C2/m", "property": "electric field gradients and quadrupole couplings", "method": {"name": "r²SCAN", "program": "dft", "known_error": "In our tests on 74 crystals, 83 quadrupole couplings of various elements lay typically 10% from the measured ones, and within 25% four times in five, though small ones can be far off."}, "notes": ["The gradients are for atoms at rest. Vzz is the tensor's principal value of largest size. A coupling is the size of eQVzz/h, for the isotope's tabulated quadrupole moment Q (Stone, IAEA, INDC(NDS)-0833, 2021). A site's number counts its element's sites in the structure's order."], "caution": "Some of these results are doubtful; see the notes after them.", "structure": {"cell": {"a": 14.368, "b": 3.156, "c": 7.552, "beta": 115.26}, "sites": [["Mg", "4i", 0.1326, 0, 0.6498], ["Ag", "4i", 0.1913, 0, 0.3269], ["Ag", "4i", 0.4809, 0, 0.6892], ["Zn", "2a", 0, 0, 0], ["Ga", "4i", 0.3312, 0, 0.9923]], "relaxed_in": "r²SCAN", "starting_structure": "a calculated one from the Alexandria database"}, "values": {"sites": {"Mg": {"Vzz_1e21_V_per_m2": -0.25, "asymmetry": 0.21, "isotope": "25Mg", "quadrupole_coupling_size_MHz": 1.21, "highest_NQR_line_MHz": 0.359}, "Ag1": {"Vzz_1e21_V_per_m2": 2.31, "asymmetry": 0.82}, "Ag2": {"Vzz_1e21_V_per_m2": -1.03, "asymmetry": 0.83}, "Zn": {"Vzz_1e21_V_per_m2": -4.08, "asymmetry": 0.14, "isotope": "67Zn", "quadrupole_coupling_size_MHz": 12.0, "highest_NQR_line_MHz": 3.6}, "Ga": {"Vzz_1e21_V_per_m2": -5.6, "asymmetry": 0.28, "Vzz_axis": "at 16° to its shortest bond (to Ag)", "isotope": "69Ga", "quadrupole_coupling_size_MHz": 23.2, "highest_NQR_line_MHz": 11.7}}}, "ground_state": {"method": "r²SCAN", "program": "dft", "energy_above_hull_meV_per_atom": 43, "magnetic_order": "none"}, "notes_on_the_results": {"notes": ["At Ga, a coarser mesh of k-points changes the gradient by 6%.", "By Löwdin's projections, Ga's p orbital along the axis of Vzz holds 1.11 electrons, and the two across it 0.81 each on average. These counts move charge from anions to cations, so they compare only between sites with like neighbours, and to about 0.03 electron. In our tests such counts followed large changes of a gradient, but not always those of about 10%.", "At Mg, Ag1, Ag2 and Zn, a coarser mesh of k-points may change the gradient by up to a quarter, or by 0.04 × 10²¹ V/m² where it is small.", "Where the asymmetry is near 1, Vzz's sign and axis say little."]}, "run_times": {"this_property": ["r²SCAN single point with electric field gradients, 2 runs (9 atoms): 19 s (1,323 k-points) and 37 s (2,673 k-points) on 16 vCPUs (AMD EPYC).", "r²SCAN single point (9 atoms, 648 k-points): 21 s on 16 vCPUs (AMD EPYC).", "Together these used 21 vCPU-minutes."]}}